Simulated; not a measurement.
{"formula": "KOs2O6", "space_group": "Fd-3m", "property": "relaxed structure and ground state", "method": {"name": "SCAN", "program": "VASP 6.6.1", "in_general": "The crystal is relaxed with density functional theory in VASP, a plane-wave PAW code, using SCAN, a meta-GGA functional, with spin. DFT starts from a learned potential's guess (PET-MAD or PET-OMat) where that lies near the starting structure, and from the starting structure too where the guess goes far. A few collinear magnetic orders are tried wherever a moment survives, and the relaxation keeps the starting symmetry unless such an order lowers it. All this is at 0 K, for perfectly ordered crystals, without zero-point energy, spin–orbit coupling, a Hubbard U or long-range dispersion forces. VASP gives the energies, forces and stresses, and our own optimiser moves the atoms and the cell, with the stress corrected for the finite cutoff.", "caveats": ["The ground state's runs didn't search the filling of the open d or f shell, so a state of lower energy, perhaps with a gap, may have been missed."]}, "structure": {"origin_choice": 2, "cell": {"a": 10.054}, "sites": [["K", "8a", 0.125, 0.125, 0.125], ["Os", "16d", 0.5, 0.5, 0.5], ["O", "48f", 0.4328, 0.125, 0.125]], "relaxed_in": "SCAN", "starting_structure": "a measured one from the Crystallography Open Database", "before_relaxation": {"space_group": "Fd-3m", "origin_choice": 2, "cell": {"a": 10.086}, "sites": [["K", "8a", 0.125, 0.125, 0.125], ["Os", "16d", 0.5, 0.5, 0.5], ["O", "48f", 0.436, 0.125, 0.125]]}}, "values": {"volume_Å3_per_atom": 14.12, "density_g_per_cm3": 6.74, "formation_energy_eV_per_atom": -1.304, "band_gap_eV": 0.0, "magnetic_order": "antiferromagnetic", "net_spin_moment_μB_per_formula_unit": 0.0, "largest_atomic_spin_moment_μB": 0.6}, "measured": ["Measured at an unlisted temperature: a = 10.086 Å (Journal of Solid State Chemistry 179, 336, 2006; COD 1529026). The relaxed volume is 0.9% smaller. In the measured cell, the relaxed fractional coordinates put every atom within 0.04 Å of its measured place."], "notes_on_the_results": {"notes": ["Relaxed KOs₂O₆: space group Fd-3m, 18 atoms in the primitive cell, 14.12 Å³ per atom, 6.74 g/cm³", "Neighbours: K has 18 O (6 at 3.09 and 12 at 3.60 Å). Os has 6 O at 1.90 Å [OsO₆ octahedron]. O has 2 Os at 1.90 Å (138° apart) and 3 K (1 at 3.09 and 2 at 3.60 Å). The shortest Os–Os distance is 3.55 Å.", "Formation energy: −1.304 eV per atom, from bcc K (space group Im-3m), hcp Os (space group P6_3/mmc) and O₂ molecules.", "Magnetism: antiferromagnetic, with no net moment. Spins are opposed in 2/3 of the Os–Os pairs at 3.55 Å. The spins form (210) layers 1.1 Å apart, two up and two down. The moments within atomic spheres, whose radii are about 0.4 of each atom's shortest bond and so grow with it, are Os ±0.60; O ±0.05 and 0.00 μB.", "This is the lowest state found from six collinear starts. On the structure relaxed from parallel spins, rougher runs with fewer k-points give the states these energies in meV per Os, by the share of Os–Os pairs that are opposed: this order (2/3 at 3.55 Å and 1/3 at 6.15 Å), −99; 2/3 at 3.55 Å and 2/3 at 6.15 Å (0.8 μB on Os), −99; 1/3 at 3.55 Å and 2/3 at 6.15 Å, −84; half at 3.55 Å and half at 6.15 Å (0.8 μB on Os), −71; parallel (0.4 μB on Os), 0. With each relaxed and with the full k-points, this state lies 131 meV per Os below parallel spins. The list leaves out the state without moments, which lies at −27.", "This order shifts atoms by up to 0.10 Å, which is averaged out in the structure above. Before that averaging, Os has 6 O (2 at 1.89 and 4 at 1.91 Å).", "Band gap (SCAN): none, as the valence and conduction bands overlap, by at least 0.12 eV. The density of states at the Fermi level, averaged over about 0.1 eV, is 0.20 per eV per atom."]}, "run_times": {"this_calculation": ["VASP, SCAN single point, 5 runs (18 atoms, light settings): from 2.8 min (4×4×4 k-mesh) to 16 min (4×4×4 k-mesh, spin-polarised) on 4 vCPUs (AMD EPYC), summing to 46 min.", "VASP, SCAN single point, 7 runs (spin-polarised): from 5.1 min (18 atoms, 6×6×6 k-mesh) to 2.4 h (36 atoms, 32 k-points, light settings) on 16 vCPUs, summing to 4.2 h.", "The learned potential PET-OMat, finite-difference Hessian to precondition DFT's relaxation, 5 runs: from 8 s to 15 s (both of those: 18 atoms) on 4 vCPUs (Intel Xeon), summing to 50 s.", "VASP, SCAN relaxation, 5 runs: from 4.4 min (18 atoms, 5×5×5 k-mesh, 3 steps) to 2.3 h (36 atoms, 36 k-points, spin-polarised, 13 steps) on 16 vCPUs, summing to 3.9 h.", "VASP, SCAN single point with band energies (36 atoms, 96 k-points, bands at 154 k-points, spin-polarised): 4.0 h on 16 vCPUs (AMD EPYC).", "Together these used 197 vCPU-hours."]}}